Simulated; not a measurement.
{"formula": "SrBiFeO4", "space_group": "P2_1/m", "property": "phonon spectrum", "method": {"name": "harmonic phonons by finite displacements in r²SCAN+U", "program": "Our DFT code for the forces and phonopy 4.13 for the interpolation, with our own scripts for the force constants and sums", "known_error": "In our tests of r²SCAN, 11 of 136 crystals with a measured structure had an imaginary mode, and in 7 crystals whose lowest mode was at 20i to 73i cm⁻¹, VASP's lay within 9 cm⁻¹ of it."}, "notes": ["The force constants are from frozen waves at 8 distinct wavevectors, on a superlattice that is at least 11 Å across.", "The LO–TO splitting is from Born charges and ε∞ found by perturbation theory in our DFT code with PBEsol+U, on the crystal as relaxed in PBEsol+U, with a U of 3.5 eV on Fe, so the longitudinal modes and the highest frequency are less sure than the rest.", "The optical frequencies at Γ are without the shift of the longitudinal modes.", "The zone's boundary is listed only where a wave doubles the cell.", "The dispersion's lines are in the reciprocal axes of the conventional cell, and run from Γ up to the wave that doubles the primitive cell. A point with * is interpolated, which is least sure for the lowest branches, and can make a real mode imaginary. At ζ = 0 the longitudinal modes have their shift for that direction.", "A negative frequency is an imaginary one.", "Wavevectors q are in the reciprocal axes of the conventional cell.", "The vibrations are calculated without spin–orbit coupling, which can shift them with such heavy atoms.", "The remaining notes are on the crystal's structure and ground state.", "In our tests on oxides, the gap in r²SCAN with a U missed measured ones by 0.5 eV on average, and was about as often too wide as too narrow.", "With spin–orbit coupling a gap in r²SCAN+U is usually too narrow, so it needn't be nearer the real one than the gap without.", "r²SCAN+U can choose the wrong magnetic order, or give one to a crystal that really has none."], "caution": "Some of these results are doubtful; see the notes after them.", "values": {"has_imaginary_modes": true, "most_imaginary_frequency_cm-1": -63, "most_imaginary_at": "q = (0, 0, 1/2)", "highest_frequency_cm-1": 729, "optical_frequencies_at_gamma_cm-1": [-44, -28, 58, 73, 89, 99, 102, 112, 126, 130, 134, 141, 151, 161, 171, 177, 191, 202, 203, 238, 247, 253, 272, 298, 331, 413, 441, 449, 454, 489, 499, 512, 519, 568, 587, 616, 640, 686, 691], "highest_longitudinal_frequency_at_gamma_cm-1": 729, "frequencies_at_zone_boundary_cm-1": {"q = (0, 0, 1/2)": [-63, -39, 24, 39, 48, 58, 82, 96, 96, 109, 118, 127, 130, 134, 146, 159, 164, 175, 178, 189, 197, 222, 227, 252, 264, 285, 315, 326, 422, 448, 451, 454, 494, 515, 515, 517, 571, 610, 630, 654, 688, 692], "q = (1/2, 0, 0)": [-56, -51, 28, 51, 60, 61, 68, 73, 96, 121, 126, 129, 129, 131, 132, 142, 158, 168, 169, 198, 208, 208, 233, 244, 265, 287, 296, 327, 415, 453, 459, 470, 497, 510, 513, 519, 571, 588, 620, 642, 702, 717], "q = (1/2, 0, 1/2)": [-56, -46, 33, 42, 49, 71, 77, 79, 80, 102, 120, 121, 141, 142, 146, 152, 154, 158, 179, 185, 200, 213, 243, 247, 259, 280, 307, 330, 419, 444, 449, 457, 498, 506, 515, 516, 569, 608, 611, 654, 707, 708], "q = (1/2, 1/2, 0)": [-14, -14, 52, 52, 66, 66, 72, 72, 98, 98, 123, 123, 144, 144, 160, 160, 169, 169, 195, 195, 219, 219, 244, 244, 264, 264, 283, 283, 441, 441, 462, 462, 490, 490, 560, 560, 599, 599, 604, 604, 704, 704], "q = (1/2, 1/2, 1/2)": [-8, -8, 47, 47, 68, 68, 78, 78, 93, 93, 124, 124, 144, 144, 148, 148, 172, 172, 198, 198, 230, 230, 243, 243, 252, 252, 290, 290, 431, 431, 468, 468, 488, 488, 561, 561, 604, 604, 611, 611, 700, 700], "q = (0, 1/2, 1/2)": [26, 26, 40, 40, 55, 55, 73, 73, 106, 106, 121, 121, 142, 142, 154, 154, 186, 186, 197, 197, 230, 230, 252, 252, 260, 260, 275, 275, 435, 435, 452, 452, 495, 495, 557, 557, 608, 608, 620, 620, 688, 688], "q = (0, 1/2, 0)": [32, 32, 44, 44, 52, 52, 83, 83, 93, 93, 115, 115, 146, 146, 157, 157, 181, 181, 197, 197, 228, 228, 242, 242, 253, 253, 290, 290, 429, 429, 470, 470, 484, 484, 557, 557, 592, 592, 640, 640, 688, 688]}, "dispersion_cm-1": {"(ζ, 0, 0)": {"ζ = 0": [-44, -28, 0, 0, 0, 59, 73, 89, 99, 102, 112, 130, 134, 138, 141, 151, 161, 171, 185, 191, 202, 228, 241, 247, 253, 273, 298, 331, 413, 449, 454, 484, 499, 505, 513, 519, 568, 588, 616, 647, 691, 714], "ζ = 1/4*": [-52, -43, 25, 29, 49, 59, 73, 81, 101, 104, 120, 129, 130, 136, 137, 147, 161, 169, 178, 194, 205, 218, 236, 249, 259, 275, 300, 329, 414, 453, 454, 477, 499, 507, 513, 519, 570, 588, 618, 645, 696, 716], "ζ = 1/2": [-56, -51, 28, 51, 60, 61, 68, 73, 96, 121, 126, 129, 129, 131, 132, 142, 158, 168, 169, 198, 208, 208, 233, 244, 265, 287, 296, 327, 415, 453, 459, 470, 497, 510, 513, 519, 571, 588, 620, 642, 702, 717]}, "(0, ζ, 0)": {"ζ = 0": [-28, -24, 0, 0, 0, 59, 73, 89, 102, 111, 126, 130, 133, 141, 151, 152, 169, 171, 177, 191, 202, 203, 238, 247, 253, 272, 298, 331, 427, 441, 449, 454, 489, 499, 513, 568, 587, 616, 627, 639, 686, 691], "ζ = 1/8*": [-29, -18, 14, 20, 28, 65, 72, 87, 99, 110, 122, 123, 140, 143, 151, 157, 171, 176, 177, 188, 205, 208, 240, 246, 251, 269, 296, 328, 427, 438, 451, 459, 487, 498, 518, 567, 587, 614, 629, 640, 686, 691], "ζ = 1/4*": [-24, 19, 27, 33, 46, 71, 77, 80, 93, 107, 115, 118, 144, 148, 152, 163, 167, 181, 186, 191, 215, 216, 243, 244, 247, 263, 290, 320, 428, 433, 456, 467, 483, 495, 530, 566, 587, 608, 633, 641, 686, 690], "ζ = 1/2": [32, 32, 44, 44, 52, 52, 83, 83, 93, 93, 115, 115, 146, 146, 157, 157, 181, 181, 197, 197, 228, 228, 242, 242, 253, 253, 290, 290, 429, 429, 470, 470, 484, 484, 557, 557, 592, 592, 640, 640, 688, 688]}, "(0, 0, ζ)": {"ζ = 0": [-44, -28, 0, 0, 0, 59, 73, 89, 99, 102, 113, 130, 134, 139, 141, 151, 161, 171, 191, 201, 202, 222, 247, 250, 253, 293, 298, 331, 413, 449, 454, 457, 499, 512, 513, 519, 568, 612, 616, 656, 688, 691], "ζ = 1/4*": [-53, -37, 23, 25, 41, 57, 75, 92, 96, 103, 122, 125, 134, 141, 142, 152, 152, 183, 186, 186, 212, 216, 233, 254, 259, 288, 308, 329, 417, 450, 451, 456, 497, 513, 513, 518, 569, 610, 624, 655, 688, 691], "ζ = 1/2": [-63, -39, 24, 39, 48, 58, 82, 96, 96, 109, 118, 127, 130, 134, 146, 159, 164, 175, 178, 189, 197, 222, 227, 252, 264, 285, 315, 326, 422, 448, 451, 454, 494, 515, 515, 517, 571, 610, 630, 654, 688, 692]}}, "density_of_states": {"bin_width_cm-1": 40, "percent_of_modes": [3, 12, 7, 12, 10, 6, 7, 4, 1, 0, 3, 6, 5, 3, 4, 5, 1, 5, 0], "percent_imaginary": 3.6}, "mean_frequency_cm-1": null, "zero_point_energy_meV_per_atom": null, "vibrational_entropy_J_per_K_mol_atoms": null, "isochoric_heat_capacity_J_per_K_mol_atoms": null}, "structure": {"cell": {"a": 6.15, "b": 5.893, "c": 7.201, "beta": 114.79}, "sites": [["Sr", "2e", 0.2186, 0.25, 0.4676], ["Bi", "2e", 0.3284, 0.25, 0.0424], ["Fe", "2e", 0.784, 0.25, 0.7933], ["O", "2e", -0.016, 0.25, 0.6635], ["O", "2e", 0.0016, 0.25, 0.0739], ["O", "4f", 0.4361, 0.504, 0.2728]], "relaxed_in": "r²SCAN+U (U = 2.5 eV on Fe)", "starting_structure": "a calculated one from the Alexandria database"}, "ground_state": {"method": "r²SCAN+U", "program": "our DFT code", "energy_above_hull_meV_per_atom": 107, "magnetic_order": "antiferromagnetic"}, "notes_on_the_results": {"notes": ["There are imaginary modes at 6 of the 8 wavevectors that were calculated. The lowest calculated mode is 63i cm⁻¹ at q = (0, 0, 1/2). It has 54% of its kinetic energy on O and 44% on Sr, and moves the atoms mostly along b. O moves furthest. So the crystal would distort at 0 K, unless zero-point motion prevents it. Heat can make such a structure stable, which harmonic phonons can't show.", "The sums over the modes don't count as values, since they need every mode to be real. With every imaginary mode, which is 3.6% of all, taken as a real one of the same size, the sums over the zone give a mean frequency of 284 cm⁻¹, a zero-point energy of 52.7 meV per atom, and at 298 K an entropy of 28.2 and a heat capacity of 20.5 J/(K·mol of atoms). The lowest gap in the spectrum runs from 331 to 413 cm⁻¹.", "The forces are those of its calculated antiferromagnetic order at 0 K."]}, "run_times": {"this_property": ["Our DFT code, r²SCAN+U single point, 110 runs (spin-polarised): from 26 s (28 atoms, 48 k-points) to 4.0 min (56 atoms, 24 k-points) on 16 vCPUs (Intel Xeon), summing to 2.8 h.", "Our DFT code, PBEsol+U single point (28 atoms, 24 k-points, spin-polarised): 27 s on 4 vCPUs (Intel Xeon).", "Our DFT code, PBEsol+U single point (28 atoms, 90 k-points, spin-polarised): 16 s on 16 vCPUs (Intel Xeon).", "Our DFT code, PBEsol+U relaxation (28 atoms, 24 k-points, spin-polarised, 8 steps): 38 s on 16 vCPUs (Intel Xeon).", "Our DFT code, PBEsol+U single point with band energies, 2 runs (28 atoms, 90 k-points, spin-polarised): 27 s (bands at 19 k-points) and 82 s (bands at 76 k-points) on 16 vCPUs (Intel Xeon).", "Our DFT code, PBEsol+U DFPT permittivity and Born charges with their ground state (28 atoms, 36 k-points, further k-points of its own for the field's response, spin-polarised): 93 s on 16 vCPUs (Intel Xeon).", "phonopy, phonon spectrum and thermal properties from given force constants (14 atoms): 12 s on 4 vCPUs (Intel Xeon).", "phonopy, phonon density of states from given force constants (14 atoms): 5 s on 4 vCPUs (Intel Xeon).", "phonopy, phonon dispersion from given force constants (14 atoms): 1 s on 4 vCPUs (AMD EPYC).", "Together these used 46 vCPU-hours."]}}